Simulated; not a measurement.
{"material": "amorphous SiO₂/largely crystalline HfO₂ with an oxide layer of 50% La and 50% Lu, at 3.6×10¹⁴ cations/cm²", "family": "thinner and thicker dipole layers between amorphous silica and largely crystalline hafnia", "design": {"dopant": "Lu", "codopant": "La", "share": 50, "cations": 4}, "added_cations_1e14_per_cm2": {"La": 1.81, "Lu": 1.81}, "method": "Learned potentials made this structure. NEP89 quenched the two films, and PET-MAD relaxed them, and then, with every mass set to 25 u, melted the middle of the stack at 5000 K, held it at 3200 K for 4.5 ps, cooled it to 1400 K in 9 ps and then to 100 K, and relaxed it. r²SCAN at 500 eV (PAW, Γ point, dipole correction) then relaxed it for up to 12 steps, towards 0.12 eV/Å. Atoms tagged 0 stayed where the potentials put them, and those tagged 2 moved as one body. The undoped stacks' and crystalline oxides' values were calculated beforehand in the DFT code, with the same PAW files. A threshold shift is the vacuum step of a blank, which is the same stack with a layer of HfO₂, less this stack's. The blank's layer has as many cations as this one. What HSE06 adds to the blank is taken from a blank with eight. No cell was tested for whether bonds still join the silica to the hafnia.", "check_against_measurements": "At this dose the method failed its check. With La, Al and Y, mean shifts from the blank were 0.165 V off, where predicting no shift gives 0.166, though the three came out in the measured order. From the stack with no layer, which wasn't the check's zero, they were 0.05 V off. The measured values were interpolated or scaled from other doses, and the other elements and quantities are unchecked at this one. Measured with La alone, in other stacks: −55 mV for each 10¹⁴/cm² (Suarez-Segovia et al., IEEE Electron Device Letters), and −0.35 V from a cap of unknown dose (Sato et al., VLSI Symposium 2008). No measured shift was compared for Lu.", "limits": "There is no silicon channel, gate metal or fixed charge, and the layer was put at the interface by hand. The potentials have no explicit long-range electrostatics. PET-MAD's energies favour large dipoles more than r²SCAN's do, so it probably exaggerates differences between layers. The slab's free faces can set its gap. The melt's height is fixed by an assumed volume for each oxide, which the added thickness mostly repeats.", "note": "This is one small glass. Its step scatters from glass to glass by 0.6 to 1.2 V, depending on the layer, so only the mean of many is a prediction. A state's shares are as the DFT code divides it among the atoms, and another division would give other shares.", "zero_of_the_shifts": "The blank only adds HfO₂ to HfO₂, which should shift nothing, yet its vacuum step lies 0.21 ± 0.05 V from that of the stack with no layer, for an unknown cause. So the zero of these shifts is unsure by about that much, and those from the blank were mostly more negative than the measured ones.", "threshold_shift_of_all_cells_V": {"mean": -0.319, "standard_error": 0.07, "cells": 128, "mean_from_the_stack_with_no_layer": -0.106}, "r2SCAN": {"vacuum_step_hafnia_less_silica_eV": -1.792, "slab_gap_eV": 3.637, "highest_filled_state_shares": {"Si": 0.04, "O": 0.94, "Hf": 0.0, "La": 0.0, "Lu": 0.02}, "lowest_empty_state_shares": {"Si": 0.0, "O": 0.39, "Hf": 0.61, "La": 0.0, "Lu": 0.0}, "threshold_shift_V": 0.725, "largest_force_left_eV_per_angstrom": 0.113, "dopants": {"La": {"effective_coordination_number": 5.38, "oxygen_bond_angstrom": 2.386, "share_of_its_oxygens_on_Si": 0.33, "share_of_its_oxygens_on_Hf": 0.83}, "Lu": {"effective_coordination_number": 5.16, "oxygen_bond_angstrom": 2.228, "share_of_its_oxygens_on_Si": 0.82, "share_of_its_oxygens_on_Hf": 0.36}}, "Si_O_Si_bridges": 39, "oxygens_on_one_Si": 17, "O_O_bonds": 0}, "structure_from_the_learned_potentials": {"cell_angstrom": [10.5, 10.5, 28.0], "elements": "Si Si Si O O Si O Si O O O O O Si O Si O Si O O O Si O O Si O O O O O Si Si Si O Si Si O Si O O O O Si O Si O O O O O Si Si O O O Si Si O O O Si O O Si O O O O O O O O Hf O O O Hf O O O O O O O O O O O Hf Hf O O O O Hf O Hf Hf Hf Hf Hf O O O O Hf O Hf O Hf Hf O O O O Hf O O Hf O Hf Hf Hf O O Hf Hf O Hf Hf O O O O Hf O O O O O O O O O O La O O O Lu O O La Lu", "tags": "1000001001111010101000100000111111001100000110100011111111101111011010001222122122122221111112211121212112121222112111222112211122122121112212211111111111", "positions_angstrom": [[3.624, 8.794, 14.04], [4.351, 6.326, 8.858], [2.448, 8.462, 8.009], [2.838, 4.144, 6.169], [7.627, 9.33, 5.312], [5.653, 1.527, 7.759], [5.095, 0.85, 9.173], [7.677, 0.293, 6.006], [6.146, 0.677, 6.439], [0.422, 3.945, 12.91], [8.629, 5.0, 12.112], [4.049, 6.073, 10.428], [2.549, 7.74, 13.384], [7.079, 5.138, 6.112], [7.21, 9.504, 10.164], [1.261, 4.443, 6.419], [2.009, 4.471, 10.646], [0.442, 7.311, 6.36], [4.483, 9.014, 10.668], [1.574, 8.473, 6.626], [0.241, 3.421, 5.618], [9.214, 2.897, 5.934], [6.216, 5.013, 11.29], [8.537, 1.519, 5.275], [8.112, 7.9, 5.942], [5.745, 7.101, 8.7], [7.882, 7.853, 7.562], [10.353, 6.924, 7.811], [10.047, 3.75, 10.278], [8.806, 10.263, 12.075], [0.08, 7.584, 9.321], [8.687, 9.977, 10.403], [7.491, 5.965, 11.373], [0.301, 6.217, 10.159], [7.291, 6.694, 8.552], [4.309, 4.074, 6.848], [5.672, 1.003, 11.866], [4.668, 1.71, 10.894], [3.362, 9.729, 8.357], [4.557, 2.524, 7.16], [8.149, 4.062, 5.55], [8.451, 0.153, 7.424], [8.473, 1.536, 8.292], [9.656, 8.732, 9.968], [3.956, 10.179, 9.767], [7.405, 5.312, 7.703], [1.494, 8.376, 9.293], [3.285, 7.091, 7.924], [7.002, 2.208, 8.362], [9.685, 7.836, 5.507], [6.826, 9.828, 17.818], [9.669, 3.735, 11.852], [8.044, 6.422, 9.926], [3.889, 4.876, 12.741], [8.966, 2.363, 12.304], [9.469, 0.966, 12.969], [1.642, 0.442, 14.079], [9.045, 0.935, 9.702], [0.6, 0.863, 12.886], [4.376, 4.826, 8.282], [4.6, 4.786, 11.331], [7.292, 7.239, 12.327], [3.152, 10.38, 13.75], [0.786, 4.67, 9.672], [0.984, 4.418, 8.039], [3.246, 8.5, 15.654], [1.886, 1.819, 14.959], [9.368, 2.627, 7.532], [3.265, 0.879, 10.656], [7.318, 6.586, 5.377], [1.026, 5.926, 5.781], [5.529, 4.662, 5.922], [1.001, 7.694, 14.857], [3.785, 6.42, 20.902], [6.272, 1.174, 22.662], [3.785, 9.92, 20.904], [9.111, 4.433, 17.344], [6.314, 6.421, 20.705], [1.067, 6.416, 20.726], [7.757, 9.797, 16.434], [6.271, 4.672, 22.659], [3.473, 1.166, 22.722], [7.465, 8.434, 18.454], [8.712, 8.168, 22.725], [1.027, 4.667, 22.682], [6.272, 8.177, 22.655], [9.042, 2.913, 20.91], [0.183, 4.722, 18.788], [0.987, 9.997, 18.687], [4.062, 7.972, 17.434], [10.313, 8.151, 19.05], [5.378, 3.09, 16.772], [5.273, 9.725, 17.345], [6.314, 9.927, 20.701], [2.324, 6.418, 22.305], [4.54, 3.263, 10.691], [1.252, 6.662, 18.594], [0.806, 3.654, 14.896], [10.159, 1.165, 21.205], [8.926, 1.036, 16.537], [7.565, 9.918, 22.29], [8.267, 6.355, 17.131], [1.069, 9.918, 20.724], [8.005, 2.782, 17.038], [5.098, 4.665, 18.977], [2.324, 2.916, 22.305], [9.41, 8.137, 15.185], [10.156, 4.665, 21.208], [1.946, 5.16, 14.911], [7.565, 6.418, 22.292], [2.324, 9.918, 22.306], [9.041, 9.916, 20.908], [5.073, 7.76, 19.12], [2.232, 0.95, 18.194], [6.316, 2.916, 20.702], [1.196, 2.713, 18.554], [0.963, 9.692, 14.824], [7.399, 0.779, 18.31], [7.564, 2.915, 22.291], [3.472, 8.168, 22.721], [4.903, 4.67, 21.186], [4.23, 4.689, 17.216], [6.638, 6.426, 18.6], [1.069, 2.912, 20.723], [3.787, 2.919, 20.906], [9.166, 8.235, 17.126], [6.475, 2.722, 18.554], [4.931, 1.534, 18.961], [4.902, 8.171, 21.183], [4.904, 1.17, 21.185], [2.938, 6.177, 17.705], [1.028, 8.169, 22.682], [8.711, 4.665, 22.723], [5.422, 6.407, 16.907], [10.158, 8.168, 21.207], [0.46, 7.046, 16.819], [10.372, 1.235, 19.143], [10.203, 10.065, 17.172], [1.028, 1.169, 22.682], [8.714, 1.164, 22.724], [0.045, 2.753, 16.881], [9.042, 6.417, 20.913], [3.471, 4.669, 22.72], [2.719, 3.406, 17.446], [0.122, 6.689, 13.443], [3.934, 1.245, 16.748], [2.367, 8.5, 18.478], [5.167, 8.684, 13.76], [9.07, 1.073, 14.569], [6.109, 9.341, 11.947], [7.621, 4.575, 18.784], [9.535, 4.593, 15.378], [8.438, 6.413, 14.228], [1.953, 5.677, 12.484]]}, "structure_after_r2SCAN": {"cell_angstrom": [10.5, 10.5, 28.0], "elements": "Si Si Si O O Si O Si O O O O O Si O Si O Si O O O Si O O Si O O O O O Si Si Si O Si Si O Si O O O O Si O Si O O O O O Si Si O O O Si Si O O O Si O O Si O O O O O O O O Hf O O O Hf O O O O O O O O O O O Hf Hf O O O O Hf O Hf Hf Hf Hf Hf O O O O Hf O Hf O Hf Hf O O O O Hf O O Hf O Hf Hf Hf O O Hf Hf O Hf Hf O O O O Hf O O O O O O O O O O La O O O Lu O O La Lu", "tags": "1000001001111010101000100000111111001100000110100011111111101111011010001222122122122221111112211121212112121222112111222112211122122121112212211111111111", "positions_angstrom": [[3.367, 8.828, 13.811], [4.351, 6.326, 8.858], [2.448, 8.462, 8.009], [2.838, 4.144, 6.169], [7.627, 9.33, 5.312], [5.653, 1.527, 7.759], [5.093, 0.855, 9.183], [7.677, 0.293, 6.006], [6.146, 0.677, 6.439], [0.367, 3.868, 12.947], [8.628, 5.009, 12.038], [4.031, 6.067, 10.421], [2.329, 7.757, 13.148], [7.079, 5.138, 6.112], [7.163, 9.434, 10.073], [1.261, 4.443, 6.419], [2.029, 4.425, 10.641], [0.442, 7.311, 6.36], [4.474, 8.993, 10.66], [1.574, 8.473, 6.626], [0.241, 3.421, 5.618], [9.214, 2.897, 5.934], [6.239, 4.965, 11.122], [8.537, 1.519, 5.275], [8.112, 7.9, 5.942], [5.745, 7.101, 8.7], [7.882, 7.853, 7.562], [10.353, 6.924, 7.811], [10.076, 3.734, 10.267], [8.637, 10.245, 12.01], [0.086, 7.569, 9.322], [8.629, 9.932, 10.336], [7.484, 5.942, 11.288], [0.353, 6.203, 10.157], [7.291, 6.694, 8.552], [4.309, 4.074, 6.848], [5.665, 0.98, 11.863], [4.678, 1.681, 10.867], [3.362, 9.729, 8.357], [4.557, 2.524, 7.16], [8.149, 4.062, 5.55], [8.451, 0.153, 7.424], [8.473, 1.536, 8.292], [9.655, 8.705, 9.989], [3.951, 10.165, 9.767], [7.405, 5.312, 7.703], [1.487, 8.38, 9.287], [3.285, 7.091, 7.924], [7.002, 2.208, 8.362], [9.685, 7.836, 5.507], [6.425, 9.838, 17.471], [9.654, 3.722, 11.827], [8.103, 6.443, 9.894], [3.968, 4.891, 12.702], [8.778, 2.421, 12.17], [9.264, 1.018, 12.821], [1.401, 0.499, 13.777], [9.025, 0.904, 9.692], [0.396, 0.992, 12.603], [4.376, 4.826, 8.282], [4.622, 4.761, 11.265], [7.186, 7.183, 12.262], [2.9, 10.405, 13.501], [0.808, 4.651, 9.662], [0.984, 4.418, 8.039], [2.814, 8.566, 15.404], [1.664, 1.786, 14.768], [9.368, 2.627, 7.532], [3.263, 0.863, 10.653], [7.318, 6.586, 5.377], [1.026, 5.926, 5.781], [5.529, 4.662, 5.922], [0.709, 7.858, 14.663], [3.338, 6.442, 20.598], [5.825, 1.196, 22.357], [3.338, 9.942, 20.6], [8.729, 4.432, 17.16], [5.868, 6.443, 20.4], [0.62, 6.438, 20.421], [7.394, 9.801, 16.112], [5.824, 4.694, 22.355], [3.026, 1.189, 22.418], [7.034, 8.426, 18.104], [8.265, 8.19, 22.421], [0.58, 4.689, 22.378], [5.825, 8.199, 22.35], [8.594, 2.936, 20.606], [-0.202, 4.719, 18.533], [0.577, 9.996, 18.395], [3.655, 7.969, 17.175], [9.876, 8.165, 18.752], [4.862, 3.153, 16.422], [4.869, 9.714, 17.011], [5.867, 9.95, 20.396], [1.877, 6.44, 22.001], [4.537, 3.234, 10.658], [0.862, 6.68, 18.326], [0.779, 3.635, 14.971], [9.712, 1.187, 20.901], [8.538, 1.092, 16.346], [7.118, 9.941, 21.985], [7.865, 6.315, 16.779], [0.622, 9.941, 20.42], [7.552, 2.881, 16.723], [4.71, 4.69, 18.579], [1.876, 2.938, 22.0], [9.101, 8.159, 14.886], [9.709, 4.687, 20.903], [2.275, 4.931, 14.906], [7.118, 6.44, 21.988], [1.877, 9.94, 22.001], [8.594, 9.938, 20.604], [4.662, 7.787, 18.83], [1.842, 0.954, 17.96], [5.869, 2.939, 20.398], [0.81, 2.678, 18.309], [0.601, 9.81, 14.475], [6.943, 0.82, 17.939], [7.117, 2.937, 21.987], [3.025, 8.19, 22.417], [4.456, 4.692, 20.882], [3.634, 4.765, 16.51], [6.14, 6.356, 18.276], [0.622, 2.934, 20.419], [3.34, 2.941, 20.602], [8.754, 8.256, 16.836], [5.945, 2.891, 18.216], [4.503, 1.586, 18.649], [4.455, 8.194, 20.879], [4.457, 1.192, 20.881], [2.566, 6.146, 17.542], [0.581, 8.191, 22.378], [8.264, 4.687, 22.419], [4.948, 6.433, 16.55], [9.71, 8.19, 20.903], [0.135, 7.108, 16.543], [9.929, 1.228, 18.844], [9.826, 10.05, 16.866], [0.581, 1.191, 22.378], [8.267, 1.186, 22.42], [-0.37, 2.626, 16.672], [8.595, 6.439, 20.609], [3.024, 4.691, 22.416], [2.15, 3.429, 17.007], [0.089, 6.494, 13.457], [3.562, 1.226, 16.465], [1.955, 8.503, 18.214], [4.927, 8.718, 13.66], [8.839, 1.124, 14.398], [6.123, 9.301, 11.936], [7.264, 4.625, 18.596], [9.554, 4.642, 15.332], [8.308, 6.248, 14.139], [1.975, 5.626, 12.444]]}, "run_times": ["melt and quench of 2 cells with the learned potential PET-MAD, 64 runs (154 atoms): 2,233 to 4,545 s each on 4 vCPUs (AMD EPYC, Intel Xeon).", "r²SCAN relaxation, 128 runs (154 atoms): 103 to 852 s each on 16 vCPUs (AMD EPYC, Intel Xeon).", "HSE06 single point, 4 runs (154 atoms): 422 to 694 s each on 16 vCPUs (AMD EPYC)."]}